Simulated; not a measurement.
{"formula": "NaLiZnS2", "space_group": "P3m1", "property": "effective masses", "method": {"name": "r²SCAN without spin–orbit coupling or phonons, as the bare bands' conductivity masses, averaged over each edge's carriers at 300 K", "program": "The DFT code and BoltzTraP2 26.3.1", "known_error": "In our tests against HSE06 with spin–orbit coupling, r²SCAN's mean masses were 8% off for the electrons of 12 semiconductors and 13% off for the holes of nine, which were mostly too light."}, "notes": ["A carrier's mass is the harmonic mean over directions.", "The distance to the next band is the least at one k-point, among the states within 0.1 eV of the edge.", "Spin–orbit coupling splits a degenerate valence top, and can make the holes' density-of-states mass lighter.", "The remaining notes are on the crystal's structure and ground state.", "The gap in r²SCAN is typically 20 to 30% too narrow, by our tests."], "structure": {"cell": {"a": 3.944, "c": 6.753}, "sites": [["Na", "1a", 0, 0, 0], ["Li", "1b", "1/3", "2/3", 0.3314], ["Zn", "1c", "2/3", "1/3", 0.5883], ["S", "1b", "1/3", "2/3", 0.7103], ["S", "1c", "2/3", "1/3", 0.2469]], "relaxed_in": "r²SCAN", "starting_structure": "a calculated one from the Materials Project"}, "values": {"electron_mass_mₑ": 0.25, "electron_masses_by_direction_mₑ": {"in the ab plane": 0.21, "along c": 0.37}, "electron_density_of_states_mass_mₑ": 0.25, "effective_density_of_conduction_states_at_300_K_per_cm3": 3.1e+18, "conduction_bottom_at": "Γ", "distance_to_the_next_conduction_band_eV": 3.0, "hole_mass_mₑ": 1.7, "hole_masses_by_direction_mₑ": {"in the ab plane": 1.3, "along c": 6.6}, "hole_density_of_states_mass_mₑ": 3.2, "effective_density_of_valence_states_at_300_K_per_cm3": 1.5e+20, "valence_top_at": "Γ", "distance_to_the_next_valence_band_eV": 0.0}, "ground_state": {"method": "r²SCAN", "program": "dft", "energy_above_hull_meV_per_atom": 0, "magnetic_order": "none"}, "notes_on_the_results": {"notes": ["Two bands meet at the valence top, to within 5 meV."]}, "run_times": {"this_property": ["r²SCAN single point with band energies, 6 runs (5 atoms, 144 k-points): from 5 s (bands at 40 k-points) to 12 s (bands at 320 k-points) on 4 vCPUs, summing to 46 s.", "BoltzTraP2, band interpolation and Boltzmann transport (5 atoms, 4 bands, 308 irreducible k-points): 32 s on 4 vCPUs (AMD EPYC).", "Together these used 5.2 vCPU-minutes."]}}